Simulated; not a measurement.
{"formula": "Cs5Cr2S6", "space_group": "P1", "property": "electric field gradients and quadrupole couplings", "method": {"name": "r²SCAN+rVV10", "program": "dft", "known_error": "In our tests on 74 crystals, none a known magnet or with a U, 83 quadrupole couplings lay typically 10% from the measured ones, but small ones can be far off, and in four salts with nearly degenerate d orbitals Fe's Mössbauer splittings were mostly 1.6 to 3 times too large."}, "notes": ["The gradients are for atoms at rest. Vzz is the tensor's principal value of largest size. A coupling is the size of eQVzz/h, for the isotope's tabulated quadrupole moment Q (Stone, IAEA, INDC(NDS)-0833, 2021). A site's number counts its element's sites in the structure's order.", "The gradients are those of the magnetic state, whose order, uneven filling of the orbitals or slight distortion can give a site a gradient or an asymmetry that the structure's symmetry forbids. Where it makes a site's atoms differ, the largest is given. An NQR line leaves out the hyperfine field of that order, which would split it.", "The remaining notes are on the crystal's structure and ground state.", "r²SCAN+rVV10 can choose the wrong magnetic order, or give one to a crystal that really has none."], "caution": "Some of these results are doubtful; see the notes after them.", "values": {"sites": {"Cs1": {"Vzz_1e21_V_per_m2": 8.32, "asymmetry": 0.14, "isotope": "133Cs", "quadrupole_coupling_size_MHz": 0.69, "highest_NQR_line_MHz": 0.148}, "Cs2": {"Vzz_1e21_V_per_m2": -8.01, "asymmetry": 0.68, "isotope": "133Cs", "quadrupole_coupling_size_MHz": 0.665, "highest_NQR_line_MHz": 0.136}, "Cs3": {"Vzz_1e21_V_per_m2": -8.23, "asymmetry": 0.68, "isotope": "133Cs", "quadrupole_coupling_size_MHz": 0.682, "highest_NQR_line_MHz": 0.139}, "Cs4": {"Vzz_1e21_V_per_m2": -4.64, "asymmetry": 0.57, "isotope": "133Cs", "quadrupole_coupling_size_MHz": 0.385, "highest_NQR_line_MHz": 0.08}, "Cs5": {"Vzz_1e21_V_per_m2": 6.36, "asymmetry": 0.44, "isotope": "133Cs", "quadrupole_coupling_size_MHz": 0.527, "highest_NQR_line_MHz": 0.111}, "Cs6": {"Vzz_1e21_V_per_m2": -4.94, "asymmetry": 0.66, "isotope": "133Cs", "quadrupole_coupling_size_MHz": 0.41, "highest_NQR_line_MHz": 0.084}, "Cs7": {"Vzz_1e21_V_per_m2": 8.13, "asymmetry": 0.17, "isotope": "133Cs", "quadrupole_coupling_size_MHz": 0.674, "highest_NQR_line_MHz": 0.144}, "Cs8": {"Vzz_1e21_V_per_m2": -7.68, "asymmetry": 0.69, "isotope": "133Cs", "quadrupole_coupling_size_MHz": 0.637, "highest_NQR_line_MHz": 0.13}, "Cs9": {"Vzz_1e21_V_per_m2": -7.21, "asymmetry": 0.64, "isotope": "133Cs", "quadrupole_coupling_size_MHz": 0.598, "highest_NQR_line_MHz": 0.123}, "Cs10": {"Vzz_1e21_V_per_m2": 6.36, "asymmetry": 0.25, "isotope": "133Cs", "quadrupole_coupling_size_MHz": 0.528, "highest_NQR_line_MHz": 0.112}, "Cr1": {"Vzz_1e21_V_per_m2": 3.59, "asymmetry": 0.91, "isotope": "53Cr", "quadrupole_coupling_size_MHz": 13.0, "highest_NQR_line_MHz": 7.36}, "Cr2": {"Vzz_1e21_V_per_m2": 1.94, "asymmetry": 0.91, "isotope": "53Cr", "quadrupole_coupling_size_MHz": 7.03, "highest_NQR_line_MHz": 3.98}, "Cr3": {"Vzz_1e21_V_per_m2": -2.46, "asymmetry": 0.76, "isotope": "53Cr", "quadrupole_coupling_size_MHz": 8.91, "highest_NQR_line_MHz": 4.87}, "Cr4": {"Vzz_1e21_V_per_m2": 5.22, "asymmetry": 0.37, "isotope": "53Cr", "quadrupole_coupling_size_MHz": 18.9, "highest_NQR_line_MHz": 9.68}, "S1": {"Vzz_1e21_V_per_m2": -4.31, "asymmetry": 0.68, "Vzz_axis": "at 65° to its shortest bond (to Cr)", "isotope": "33S", "quadrupole_coupling_size_MHz": 7.23, "highest_NQR_line_MHz": 3.88}, "S2": {"Vzz_1e21_V_per_m2": -3.57, "asymmetry": 0.65, "Vzz_axis": "at 90° to its shortest bond (to Cr)", "isotope": "33S", "quadrupole_coupling_size_MHz": 5.98, "highest_NQR_line_MHz": 3.2}, "S3": {"Vzz_1e21_V_per_m2": 3.45, "asymmetry": 0.72, "Vzz_axis": "at 12° to its shortest bond (to Cr)", "isotope": "33S", "quadrupole_coupling_size_MHz": 5.79, "highest_NQR_line_MHz": 3.14}, "S4": {"Vzz_1e21_V_per_m2": 3.63, "asymmetry": 0.93, "Vzz_axis": "at 24° to its shortest bond (to Cr)", "isotope": "33S", "quadrupole_coupling_size_MHz": 6.08, "highest_NQR_line_MHz": 3.45}, "S5": {"Vzz_1e21_V_per_m2": 3.05, "asymmetry": 0.46, "Vzz_axis": "towards a neighbouring Cr", "isotope": "33S", "quadrupole_coupling_size_MHz": 5.11, "highest_NQR_line_MHz": 2.64}, "S6": {"Vzz_1e21_V_per_m2": -4.48, "asymmetry": 0.6, "Vzz_axis": "at 88° to its shortest bond (to Cr)", "isotope": "33S", "quadrupole_coupling_size_MHz": 7.51, "highest_NQR_line_MHz": 3.97}, "S7": {"Vzz_1e21_V_per_m2": 3.61, "asymmetry": 0.98, "isotope": "33S", "quadrupole_coupling_size_MHz": 6.05, "highest_NQR_line_MHz": 3.48}, "S8": {"Vzz_1e21_V_per_m2": 4.11, "asymmetry": 0.45, "Vzz_axis": "towards a neighbouring Cr", "isotope": "33S", "quadrupole_coupling_size_MHz": 6.9, "highest_NQR_line_MHz": 3.56}, "S9": {"Vzz_1e21_V_per_m2": 3.63, "asymmetry": 0.1, "Vzz_axis": "towards a neighbouring Cr", "isotope": "33S", "quadrupole_coupling_size_MHz": 6.1, "highest_NQR_line_MHz": 3.05}, "S10": {"Vzz_1e21_V_per_m2": 4.98, "asymmetry": 0.82, "Vzz_axis": "at 15° to its shortest bond (to Cr)", "isotope": "33S", "quadrupole_coupling_size_MHz": 8.36, "highest_NQR_line_MHz": 4.63}, "S11": {"Vzz_1e21_V_per_m2": 2.81, "asymmetry": 0.64, "Vzz_axis": "at 20° to its shortest bond (to Cr)", "isotope": "33S", "quadrupole_coupling_size_MHz": 4.72, "highest_NQR_line_MHz": 2.51}, "S12": {"Vzz_1e21_V_per_m2": 4.78, "asymmetry": 0.71, "Vzz_axis": "towards a neighbouring Cr", "isotope": "33S", "quadrupole_coupling_size_MHz": 8.02, "highest_NQR_line_MHz": 4.33}}}, "structure": {"cell": {"a": 7.005, "b": 7.702, "c": 18.553, "alpha": 100.24, "beta": 90.03, "gamma": 117}, "sites": [["Cs", "1a", 0, 0, 0], ["Cs", "1a", 0.0098, 0.5789, 0.3006], ["Cs", "1a", 0.1261, 0.5787, 0.802], ["Cs", "1a", 0.3391, 0.2568, 0.2002], ["Cs", "1a", 0.4136, 0.8143, 0.0179], ["Cs", "1a", 0.4751, 0.2568, 0.7008], ["Cs", "1a", 0.5526, 0.0012, 0.4989], ["Cs", "1a", 0.7461, 0.9666, 0.2738], ["Cs", "1a", 0.7789, 0.9653, 0.7751], ["Cs", "1a", 0.9554, 0.8177, 0.5143], ["Cr", "1a", 0.1756, 0.4584, 0.5777], ["Cr", "1a", 0.3278, 0.3644, 0.4262], ["Cr", "1a", 0.5932, 0.3605, 0.9259], ["Cr", "1a", 0.8318, 0.4538, 0.0734], ["S", "1a", 0.0217, 0.7523, 0.1434], ["S", "1a", 0.0248, 0.3774, 0.4549], ["S", "1a", 0.2605, 0.0737, 0.3643], ["S", "1a", 0.282, 0.7581, 0.6444], ["S", "1a", 0.3692, 0.0723, 0.8652], ["S", "1a", 0.4701, 0.4286, 0.5429], ["S", "1a", 0.5034, 0.4196, 0.0389], ["S", "1a", 0.5215, 0.597, 0.3668], ["S", "1a", 0.6285, 0.5918, 0.8677], ["S", "1a", 0.8071, 0.2313, 0.1404], ["S", "1a", 0.9072, 0.3735, 0.9514], ["S", "1a", 0.978, 0.2302, 0.6412]], "relaxed_in": "r²SCAN+rVV10", "starting_structure": "a calculated one from the Alexandria database"}, "ground_state": {"method": "r²SCAN+rVV10", "program": "dft", "energy_above_hull_meV_per_atom": 36, "magnetic_order": "ferrimagnetic"}, "notes_on_the_results": {"notes": ["By Löwdin's projections, S10's p orbital along the axis of Vzz holds 1.46 electrons, and the two across it 1.63 each on average; S12's p orbital along the axis of Vzz holds 1.46 electrons, and the two across it 1.63 each on average; S6's p orbital along the axis of Vzz holds 1.64 electrons, and the two across it 1.50 each on average. These counts move charge from anions to cations, so they compare only between sites with like neighbours, and to about 0.03 electron. In our tests an imbalance of under 0.2 electron followed the gradient poorly.", "Where the asymmetry is near 1, Vzz's sign and axis say little.", "The remaining notes are on the crystal's structure and ground state.", "The crystal's relaxation moved far from the starting structure.", "The crystal's relaxation began in space group C2/c with 26 atoms in the primitive cell, and didn't keep that symmetry.", "Against the structure on which the magnetic orders were first compared, the lowest one's relaxation shifts atoms by up to 0.47 Å.", "Calculated moments can open a gap as narrow as this crystal's in one that is really a metal, as r²SCAN's do in TaSe₂, though a real gap may also be wider."]}, "run_times": {"this_property": ["r²SCAN+rVV10 single point with electric field gradients (26 atoms, 60 k-points, spin-polarised): 2.0 min on 16 vCPUs (AMD EPYC).", "r²SCAN+rVV10 single point (26 atoms, 60 k-points, spin-polarised): 6.3 min on 16 vCPUs (Intel Xeon).", "Together these used 2.2 vCPU-hours."]}}